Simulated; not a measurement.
{"material": "amorphous Ti₀.₆Er₀.₄O₁.₈ on GaN", "family": "amorphous insulators on GaN and silicon carbide", "design": {"channel": "GaN", "host": "Ti", "guest": "Er", "share": 0.4, "nitrogen": 0}, "what": "one cell of amorphous Ti₀.₆Er₀.₄O₁.₈", "formula": "Er14Ti21O63", "method": "Quenched from the melt with the learned potential PET-MAD, which also gave the vibrations, and relaxed with its cell in r²SCAN (our DFT code). The gap with vibrations is from one snapshot, so its difference from the gap at rest is noisy. A gap is at Γ. It passes over one filled level for every 20 anions, and up to as many empty ones that are spread over fewer than ten atoms. The optical permittivity is from r²SCAN in VASP.", "check_against_measurements": {"summary": "Barriers for holes were compared with 18 photoemission values from three groups, mostly of simple oxides on GaN. A change of insulator within one group's values was 0.63 eV off, against 1.03 eV for predicting no change, but among the metal oxides alone it was hardly better than predicting no change. Barriers for electrons failed the same check (1.6 eV off, no better than no change), and oxynitrides, the interface's own dipole and the other properties are unchecked.", "properties": {"barrier for holes": {"bar": "missed, with an error in a change of 0.63 eV, where 0.5 was allowed and predicting no change gives 1.03", "least_change_taken_as_resolved": "0.65 eV"}}, "failed": {"barrier for electrons": "an error in a change of 1.63 eV, against a bar of 0.50 and 1.60 for predicting no change"}}, "caveats": ["The learned potential treated Er as Y. DFT has Er with its 4f shell in the core, so the edges leave out any 4f levels.", "The hybrid's gaps of these glasses can miss those of real films by about 2 eV either way. Silica's is 9.9 eV against a measured 8.9 (Afanas'ev and Stesmans, 2000), and MgO's barriers on GaN are 2.3 eV for holes and 0.1 for electrons, against a measured 1.2 and 2.8 (Supardan and colleagues, 2019)."], "caution": "Some of these results are doubtful; see the notes after them.", "quench_ps": 14.4, "partly_crystallised": false, "density_g_cm3": 5.794, "optical_permittivity_zz": 4.495, "gap_ev": {"r2scan": 3.637, "hse06": 4.766, "dielectric_dependent_pbe0": 5.267, "dielectric_dependent_pbe0_with_vibrations": 5.123}, "cations": {"Er": {"anions_around": 7.286, "median_bond_angstrom": 2.301}, "Ti": {"anions_around": 5.381, "median_bond_angstrom": 1.937}}, "largest_force_left_ev_angstrom": 0.03, "structure_from_learned_potential": {"lattice_angstrom": [[10.866, 0.0, 0.0], [0.0, 10.866, 0.0], [0.0, 0.0, 10.866]], "sites_fractional": [["O", 0.6178, 0.1179, 0.0217], ["Er", 0.1327, 0.709, 0.4202], ["Ti", 0.9756, 0.2783, 0.9241], ["Er", 0.8667, 0.5566, 0.0455], ["O", 0.2718, 0.9848, 0.7794], ["O", 0.813, 0.1025, 0.5474], ["O", 0.1557, 0.0568, 0.2254], ["Er", 0.7999, 0.2838, 0.6422], ["Er", 0.4323, 0.4273, 0.2369], ["Ti", 0.503, 0.1796, 0.3814], ["O", 0.3864, 0.3257, 0.4138], ["O", 0.0265, 0.9048, 0.7734], ["Ti", 0.2535, 0.1483, 0.8344], ["Ti", 0.4305, 0.1623, 0.0505], ["O", 0.3334, 0.096, 0.4253], ["O", 0.6444, 0.799, 0.0445], ["O", 0.1265, 0.2688, 0.8328], ["O", 0.9581, 0.3939, 0.601], ["Ti", 0.5703, 0.4523, 0.923], ["O", 0.3017, 0.2085, 0.6653], ["Ti", 0.818, 0.1357, 0.3698], ["Er", 0.1797, 0.7735, 0.736], ["O", 0.1672, 0.8758, 0.5587], ["O", 0.8946, 0.1772, 0.804], ["O", 0.4607, 0.8954, 0.5415], ["Ti", 0.2358, 0.221, 0.5063], ["O", 0.2048, 0.5915, 0.843], ["O", 0.109, 0.814, 0.2349], ["O", 0.7799, 0.1357, 0.1997], ["Ti", 0.3125, 0.9448, 0.4974], ["O", 0.428, 0.9677, 0.0159], ["O", 0.1862, 0.3933, 0.5462], ["Ti", 0.6076, 0.5387, 0.649], ["O", 0.3542, 0.7722, 0.8608], ["O", 0.7908, 0.9618, 0.9046], ["O", 0.0417, 0.263, 0.0814], ["Er", 0.7409, 0.4715, 0.3523], ["O", 0.0324, 0.5267, 0.3829], ["O", 0.3426, 0.5707, 0.3632], ["O", 0.5459, 0.3356, 0.0548], ["O", 0.5323, 0.6095, 0.8142], ["Ti", 0.4187, 0.9275, 0.8555], ["O", 0.7988, 0.8525, 0.6459], ["O", 0.5971, 0.3019, 0.2927], ["O", 0.8934, 0.7319, 0.9334], ["Er", 0.4846, 0.7348, 0.3906], ["O", 0.6591, 0.144, 0.7456], ["O", 0.664, 0.8196, 0.3408], ["Er", 0.6452, 0.9641, 0.1758], ["O", 0.5789, 0.578, 0.2579], ["O", 0.8379, 0.6317, 0.2283], ["Ti", 0.0278, 0.3787, 0.4403], ["O", 0.4055, 0.4237, 0.8673], ["O", 0.7986, 0.2615, 0.9817], ["O", 0.7581, 0.6153, 0.7137], ["O", 0.3055, 0.8423, 0.3675], ["O", 0.0314, 0.9567, 0.0403], ["O", 0.5379, 0.1678, 0.5427], ["Er", 0.978, 0.978, 0.5715], ["O", 0.4242, 0.1608, 0.8666], ["O", 0.6473, 0.0637, 0.3738], ["O", 0.8509, 0.8833, 0.2057], ["O", 0.0176, 0.6574, 0.6545], ["O", 0.8676, 0.3008, 0.399], ["Ti", 0.5571, 0.6751, 0.1158], ["Ti", 0.3275, 0.493, 0.5153], ["Ti", 0.1688, 0.2169, 0.1777], ["Ti", 0.8601, 0.698, 0.6029], ["O", 0.7914, 0.4016, 0.1654], ["Er", 0.0925, 0.4668, 0.729], ["Ti", 0.8198, 0.7603, 0.3303], ["O", 0.1386, 0.2853, 0.3345], ["Er", 0.6404, 0.9894, 0.5926], ["O", 0.4571, 0.0844, 0.2116], ["Er", 0.4889, 0.2727, 0.7063], ["O", 0.4276, 0.5813, 0.0466], ["Er", 0.3026, 0.9237, 0.1742], ["O", 0.4598, 0.7909, 0.1915], ["O", 0.6752, 0.4159, 0.549], ["Ti", 0.7027, 0.2688, 0.1264], ["O", 0.6756, 0.5681, 0.9985], ["O", 0.327, 0.283, 0.1449], ["O", 0.564, 0.9078, 0.7787], ["O", 0.9602, 0.4407, 0.8936], ["O", 0.4422, 0.4556, 0.6292], ["O", 0.9483, 0.8032, 0.4494], ["Ti", 0.7391, 0.123, 0.8884], ["O", 0.2537, 0.125, 0.0088], ["O", 0.7918, 0.6338, 0.4636], ["O", 0.6469, 0.3861, 0.7935], ["Ti", 0.0113, 0.9438, 0.2111], ["Ti", 0.9437, 0.8903, 0.9166], ["Er", 0.6919, 0.7596, 0.8489], ["O", 0.1007, 0.1428, 0.5418], ["O", 0.2528, 0.6296, 0.5824], ["O", 0.5561, 0.6525, 0.5526], ["O", 0.9507, 0.0394, 0.3595], ["Ti", 0.3675, 0.5906, 0.8829]]}, "structure_after_r2scan": {"lattice_angstrom": [[10.993, 0.078, 0.168], [0.078, 10.628, -0.201], [0.168, -0.201, 10.688]], "sites_fractional": [["O", 0.6149, 0.1287, 0.0078], ["Er", 0.1363, 0.7023, 0.4222], ["Ti", 0.9692, 0.2802, 0.9107], ["Er", 0.8601, 0.5656, 0.0478], ["O", 0.2708, 0.9834, 0.7534], ["O", 0.8132, 0.0808, 0.5304], ["O", 0.1677, 0.0438, 0.1946], ["Er", 0.7965, 0.2739, 0.6197], ["Er", 0.4345, 0.4301, 0.2382], ["Ti", 0.5185, 0.175, 0.3712], ["O", 0.3837, 0.3212, 0.4093], ["O", 0.0267, 0.9084, 0.7751], ["Ti", 0.252, 0.1553, 0.7987], ["Ti", 0.4297, 0.1724, 0.0354], ["O", 0.3498, 0.0801, 0.3982], ["O", 0.642, 0.8039, 0.0397], ["O", 0.116, 0.2658, 0.81], ["O", 0.9583, 0.382, 0.6012], ["Ti", 0.5696, 0.4574, 0.921], ["O", 0.3116, 0.2211, 0.6542], ["Ti", 0.832, 0.1131, 0.354], ["Er", 0.1759, 0.768, 0.7454], ["O", 0.1593, 0.8512, 0.5664], ["O", 0.8923, 0.1709, 0.7841], ["O", 0.4429, 0.9045, 0.5531], ["Ti", 0.243, 0.2172, 0.4673], ["O", 0.2033, 0.5879, 0.8578], ["O", 0.0864, 0.7938, 0.2485], ["O", 0.7857, 0.1448, 0.1846], ["Ti", 0.2916, 0.9523, 0.5172], ["O", 0.4121, 0.9783, 0.0177], ["O", 0.1811, 0.3799, 0.5405], ["Ti", 0.606, 0.5376, 0.6517], ["O", 0.3473, 0.777, 0.8558], ["O", 0.7809, 0.9676, 0.9211], ["O", 0.0338, 0.2577, 0.0678], ["Er", 0.7341, 0.4755, 0.3525], ["O", 0.0373, 0.5206, 0.3783], ["O", 0.3423, 0.5725, 0.3761], ["O", 0.5423, 0.3459, 0.0588], ["O", 0.5307, 0.6117, 0.8245], ["Ti", 0.4123, 0.9374, 0.8491], ["O", 0.7946, 0.8477, 0.6741], ["O", 0.6001, 0.3133, 0.2914], ["O", 0.8799, 0.7299, 0.9293], ["Er", 0.4798, 0.7401, 0.4092], ["O", 0.6626, 0.1396, 0.7299], ["O", 0.6712, 0.8262, 0.42], ["Er", 0.6547, 0.9797, 0.1503], ["O", 0.5733, 0.5837, 0.2719], ["O", 0.8097, 0.6529, 0.2286], ["Ti", 0.0232, 0.3719, 0.4359], ["O", 0.4058, 0.4275, 0.8793], ["O", 0.7938, 0.2727, 0.9667], ["O", 0.7539, 0.6062, 0.7197], ["O", 0.2965, 0.8362, 0.3782], ["O", 0.0125, 0.9424, 0.0439], ["O", 0.5427, 0.1594, 0.5359], ["Er", 0.9861, 0.9765, 0.5827], ["O", 0.4255, 0.1471, 0.8492], ["O", 0.6499, 0.0616, 0.3517], ["O", 0.8401, 0.9129, 0.2472], ["O", 0.0123, 0.6505, 0.6753], ["O", 0.8644, 0.289, 0.3981], ["Ti", 0.5644, 0.6826, 0.127], ["Ti", 0.3244, 0.4831, 0.522], ["Ti", 0.1704, 0.2049, 0.1398], ["Ti", 0.8629, 0.6927, 0.6172], ["O", 0.7971, 0.4083, 0.1663], ["Er", 0.0931, 0.4677, 0.7255], ["Ti", 0.8153, 0.7697, 0.3576], ["O", 0.1385, 0.262, 0.3375], ["Er", 0.6385, 0.9715, 0.5814], ["O", 0.4758, 0.1049, 0.1979], ["Er", 0.4951, 0.268, 0.7005], ["O", 0.4232, 0.6072, 0.0664], ["Er", 0.3432, 0.9519, 0.2166], ["O", 0.5038, 0.8255, 0.2249], ["O", 0.6735, 0.4115, 0.5432], ["Ti", 0.7032, 0.2787, 0.1225], ["O", 0.6721, 0.5682, 0.0095], ["O", 0.3239, 0.2873, 0.1457], ["O", 0.5591, 0.9084, 0.7781], ["O", 0.9608, 0.4466, 0.8934], ["O", 0.4436, 0.4537, 0.6298], ["O", 0.9468, 0.8043, 0.4717], ["Ti", 0.7389, 0.1278, 0.8738], ["O", 0.2494, 0.153, 0.9851], ["O", 0.8085, 0.6212, 0.471], ["O", 0.6439, 0.3825, 0.7879], ["Ti", 0.0172, 0.9365, 0.2157], ["Ti", 0.9309, 0.8886, 0.913], ["Er", 0.6855, 0.764, 0.8442], ["O", 0.1557, 0.0883, 0.5383], ["O", 0.2374, 0.6114, 0.6014], ["O", 0.5582, 0.6607, 0.5658], ["O", 0.9844, 0.0504, 0.3606], ["Ti", 0.3617, 0.5992, 0.8981]]}, "notes_on_the_results": {"known_limit": "Against 12 measured cases on GaN and SiC, ten of this method's conduction edges were within about 0.8 eV, as often high as low. MgO's was about 3 eV too low, and that of an oxide of Al and Ti 1.5 eV too high. So a change in the barrier for electrons between insulators was no better than predicting none. Where our DFT code holds a lanthanide's 4f shell in the core, it uses pslibrary's PAW files with an added f projector. That projector was set by agreement with VASP, so a repeat in VASP isn't wholly independent. "}, "run_times": ["r²SCAN and HSE06 on the channel's crystal in our DFT code (4 atoms): 11 s on 16 vCPUs (Intel Xeon).", "melt, quench and vibrations of the glass with PET-MAD, 6 runs (98 atoms): 1,805 to 2,262 s each on 4 vCPUs (AMD EPYC).", "r²SCAN relaxation of the glass in our DFT code, 6 runs (98 atoms): 134 to 390 s each on 16 vCPUs (AMD EPYC).", "levels of the glass in our DFT code, once with HSE06 and twice with dielectric-dependent PBE0, 6 runs (98 atoms): 237 to 1,114 s each on 16 vCPUs (AMD EPYC, Intel Xeon).", "melt and quench of the insulator on the channel with PET-MAD, 10 runs (289 atoms): 1,018 to 2,048 s each on 16 vCPUs (AMD EPYC).", "r²SCAN relaxation of the stack in our DFT code, 10 runs (379 atoms): 440 to 1,015 s each on 16 vCPUs (AMD EPYC, Intel Xeon)."]}